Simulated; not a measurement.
{"formula": "BaCu2P2Se6", "space_group": "P-1", "property": "electric field gradients and quadrupole couplings", "method": {"name": "r²SCAN+rVV10", "program": "dft", "known_error": "In our tests on 74 crystals, 83 quadrupole couplings of various elements lay typically 10% from the measured ones, and within 25% four times in five, though small ones can be far off."}, "notes": ["The gradients are for atoms at rest. Vzz is the tensor's principal value of largest size. A coupling is the size of eQVzz/h, for the isotope's tabulated quadrupole moment Q (Stone, IAEA, INDC(NDS)-0833, 2021). A site's number counts its element's sites in the structure's order.", "The remaining notes are on the crystal's structure and ground state.", "r²SCAN+rVV10 puts Cu's and Ag's filled d levels too high, so such a compound's gap is typically 0.6 to 1.1 eV too narrow, and can close."], "values": {"sites": {"Ba": {"Vzz_1e21_V_per_m2": 8.95, "asymmetry": 0.49, "isotope": "137Ba", "quadrupole_coupling_size_MHz": 51.1, "highest_NQR_line_MHz": 26.6}, "Cu": {"Vzz_1e21_V_per_m2": -4.69, "asymmetry": 0.62, "Vzz_axis": "towards a neighbouring Se", "isotope": "63Cu", "quadrupole_coupling_size_MHz": 25.0, "highest_NQR_line_MHz": 13.3}, "P": {"Vzz_1e21_V_per_m2": -0.96, "asymmetry": 0.66}, "Se1": {"Vzz_1e21_V_per_m2": 41.4, "asymmetry": 0.37}, "Se2": {"Vzz_1e21_V_per_m2": 40.0, "asymmetry": 0.41}, "Se3": {"Vzz_1e21_V_per_m2": 42.6, "asymmetry": 0.37}}}, "structure": {"cell": {"a": 6.338, "b": 6.912, "c": 7.337, "alpha": 101.7, "beta": 106.45, "gamma": 105.33}, "sites": [["Ba", "1a", 0, 0, 0], ["Cu", "2i", 0.1659, 0.9255, 0.5514], ["P", "2i", 0.111, 0.4696, 0.6348], ["Se", "2i", 0.1386, 0.6731, 0.2402], ["Se", "2i", 0.2857, 0.2625, 0.5156], ["Se", "2i", 0.3554, 0.7975, 0.8164]], "relaxed_in": "r²SCAN+rVV10", "starting_structure": "a calculated one from the Alexandria database"}, "ground_state": {"method": "r²SCAN+rVV10", "program": "dft", "energy_above_hull_meV_per_atom": 107, "magnetic_order": "none"}, "notes_on_the_results": {"notes": ["By Löwdin's projections, Cu's d orbitals hold 9.79 electrons, and dxy + dx²−y² − (dxz + dyz)/2 − dz² is −0.04, with z along the axis of Vzz. These counts move charge from anions to cations, so they compare only between sites with like neighbours, and to about 0.03 electron. A positive imbalance makes Vzz more positive, but uneven p orbitals, which aren't counted, often outweigh it."]}, "run_times": {"this_property": ["r²SCAN+rVV10 single point with electric field gradients (11 atoms, 150 k-points): 21 s on 16 vCPUs (AMD EPYC).", "r²SCAN+rVV10 single point (11 atoms, 150 k-points): 25 s on 16 vCPUs (AMD EPYC).", "Together these used 12 vCPU-minutes."]}}